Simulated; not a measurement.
{"material": "amorphous Si₆₅H₂₂N₇C₆ at 2.010 g/cm³", "nominal_atomic_percent": {"C": 6.0, "H": 22.0, "N": 7.0, "Si": 65.0}, "how_its_cells_were_made": "Learned potentials (NEPs) cooled 6 melts of about 117 atoms (starting temperature 2300 to 2600 K) at 5 to 20 K/ps, at the stated density. Of several coolings of each, the amorphous one of lowest energy was annealed by the learned potential PET-MAD. The amorphous ones were 5 from NEP89 and 1 from the NEP fitted to PBEsol. VASP, in r²SCAN+rVV10 without spin, then relaxed each glass's atoms at 0 K. Springs hindered gas molecules from forming while it was hot. The density is an input. So fast a quench leaves far more dangling bonds than a real film has, and the composition may really crystallise or unmix.", "caution": "Some of these results are doubtful; see the notes after them.", "remarks": ["Some of these results are doubtful; see the notes after them."], "cell": "Number 4 of 6. One cell's values scatter about the glass's.", "atoms_in_the_cell": {"C": 7, "H": 25, "N": 9, "Si": 76}, "structure": {"method": "A learned potential's quench, last relaxed in r²SCAN+rVV10 by our DFT code.", "cubic_cell_side_angstrom": 12.51, "positions_angstrom": {"C": [[7.45, 8.19, 9.79], [6.78, 8.29, 2.15], [10.52, 8.67, 7.25], [11.49, 8.05, 6.24], [8.19, 7.97, 2.57], [8.58, 8.74, 3.83], [12.4, 7.01, 6.86]], "H": [[8.39, 7.93, 10.28], [10.9, 7.54, 5.46], [9.82, 9.37, 6.78], [11.06, 9.23, 8.02], [0.7, 4.9, 9.07], [0.53, 6.53, 6.13], [8.56, 9.82, 3.65], [6.63, 8.12, 10.5], [8.25, 6.89, 2.8], [9.58, 8.49, 4.18], [9.93, 7.9, 7.75], [6.06, 6.25, 4.6], [11.81, 6.21, 7.32], [0.53, 7.43, 7.65], [7.87, 8.53, 4.63], [9.2, 6.86, 0.32], [8.48, 6.55, 6.5], [2.0, 8.09, 5.77], [6.53, 7.84, 1.18], [7.27, 7.49, 8.96], [11.14, 8.37, 10.27], [6.65, 9.37, 2.07], [1.61, 9.31, 8.34], [6.05, 7.92, 2.88], [7.5, 9.2, 9.39]], "N": [[0.29, 10.65, 6.46], [11.03, 11.15, 10.8], [9.55, 9.4, 0.09], [11.0, 7.79, 2.0], [1.54, 8.52, 4.98], [1.17, 8.42, 2.19], [11.89, 9.88, 3.85], [11.8, 8.53, 11.04], [12.0, 10.26, 0.93]], "Si": [[5.62, 2.12, 1.85], [8.59, 12.4, 1.68], [8.38, 1.71, 0.24], [6.32, 4.12, 10.51], [2.53, 1.58, 9.24], [8.45, 10.76, 0.03], [10.49, 2.71, 3.49], [3.24, 0.75, 11.31], [1.79, 1.15, 6.06], [9.48, 8.08, 1.21], [3.0, 7.27, 10.59], [7.27, 2.0, 5.0], [5.92, 3.03, 8.46], [3.53, 2.58, 2.68], [9.51, 2.19, 10.79], [4.58, 5.37, 1.45], [5.53, 0.35, 11.07], [10.02, 0.34, 3.49], [1.66, 7.8, 0.62], [0.75, 5.05, 2.55], [1.72, 11.51, 11.28], [4.29, 9.64, 0.65], [12.45, 11.74, 9.78], [3.62, 4.2, 4.47], [10.25, 0.73, 7.05], [11.83, 4.56, 11.73], [2.49, 2.26, 0.48], [5.91, 4.76, 4.7], [1.78, 11.71, 2.79], [11.31, 2.76, 7.65], [6.06, 11.09, 0.03], [8.87, 0.68, 9.01], [2.26, 3.52, 6.35], [0.53, 7.31, 10.92], [3.94, 7.3, 0.32], [2.9, 5.93, 3.13], [11.16, 9.83, 12.0], [6.74, 11.09, 5.77], [6.46, 0.77, 8.92], [10.06, 4.65, 8.63], [1.17, 5.45, 0.3], [2.89, 12.31, 7.68], [9.0, 5.15, 6.55], [0.15, 1.59, 9.3], [9.03, 3.34, 1.75], [12.06, 11.65, 3.79], [7.09, 3.41, 3.12], [2.64, 9.42, 11.53], [0.63, 11.66, 0.83], [6.2, 2.33, 12.12], [12.29, 12.29, 6.04], [0.23, 1.52, 0.82], [0.24, 2.7, 2.98], [12.11, 9.11, 2.29], [8.63, 0.19, 5.4], [5.37, 11.38, 3.89], [1.12, 10.68, 8.0], [3.58, 3.52, 8.41], [12.0, 5.57, 9.66], [2.34, 8.22, 3.49], [5.19, 0.81, 5.21], [3.6, 10.14, 2.92], [7.07, 3.78, 6.51], [5.26, 12.19, 7.25], [3.16, 4.43, 12.31], [11.82, 2.3, 11.35], [8.71, 4.48, 10.66], [4.05, 5.08, 10.21], [10.56, 4.78, 4.73], [12.45, 3.56, 5.69], [0.05, 9.31, 5.36], [9.92, 5.04, 0.48], [6.29, 12.37, 2.02], [2.04, 1.24, 3.74], [11.09, 6.05, 2.5], [9.44, 11.79, 10.7]]}}, "density": {"method": "It's an input.", "g_per_cm3": 2.01}, "pressure": {"method": "The static pressure at that density, in r²SCAN+rVV10 by our DFT code.", "known_error": "It was within 1.5 GPa of VASP's in 19 films. It depends on the quench, and isn't a prediction of a deposited film's stress.", "gpa": -0.8}, "thermal_conductivity": {"method": "Calculated by the harmonic theory of Allen and Feldman, in r²SCAN+rVV10 without spin, by our plane-wave PAW DFT code. That relaxed the cell's atoms again at its volume, to 0.003 eV/Å, and found its force constants by perturbation theory, at 500 eV and the k-point (¼, ¼, ¼). They were interpolated to 4×4×4 wavevectors, with the long-ranged forces of the Born charges. A mode's diffusivity sums its couplings to the others by the heat flux, and we gave that sum's delta function a Gaussian's standard deviation of 1.1 meV, which is four spacings of the lower half of the modes. The modes have Bose–Einstein statistics, and the structure is frozen at every temperature. Anharmonicity, the long free paths of sound waves, any electrons' heat and a film's interfaces are left out.", "known_error": "It failed its check, and can read far too low. For 17 films of silicon nitride, silicon and carbon at room temperature, it gave a median 0.7 of the measured value, and 0.4 to 1.0 for eight in ten. It told them apart no better than one constant does. Hydrogenated silicon came out at a third of the measured value, and a bulk diamond-like carbon at under a tenth. Three carbon films read 0.8 to 1.5 at room temperature, and 0.4 to 0.9 at 100 K.", "at_300_k_w_per_m_k": 0.531, "along_x_y_and_z_at_300_k_w_per_m_k": [0.566, 0.468, 0.56], "by_temperature_w_per_m_k": {"100 K": 0.319, "150 K": 0.419, "200 K": 0.476, "250 K": 0.51, "300 K": 0.531, "400 K": 0.555, "500 K": 0.568, "600 K": 0.575}}, "dielectric_response": {"method": "Perturbation theory in r²SCAN+rVV10 by our DFT code, on a shifted 2×2×2 mesh, with the ions' part from the harmonic modes at Γ. One soft mode can dominate that part in a cell.", "known_error": "These weren't checked against measurements, and defect levels in a quenched cell's gap can inflate them. In 16 cells the electronic constant was a median 7% above that of a method in VASP, and the static one 11%.", "electronic_dielectric_constant": 13.4, "static_dielectric_constant": 15.8, "mean_born_charges_e": {"C": -0.19, "H": -0.16, "N": -3.13, "Si": 0.44}}, "notes_on_the_results": {"caution": ["Some or all of this glass's cells have partly unmixed, into domains about as wide as a cell. So the values can depend on the cell's size, and needn't be a uniform glass's."], "remarks": ["The cells together hold free molecules, which a real film might lose: 9 CH4."]}, "run_times": ["r²SCAN+rVV10 relaxation, perturbation theory with a field and Allen–Feldman sums in our DFT code (117 atoms): 2,210 s on 16 vCPUs (AMD EPYC)."]}